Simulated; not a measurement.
{"formula": "SrFeIO6", "space_group": "P312", "property": "electric field gradients and quadrupole couplings", "method": {"name": "r²SCAN", "program": "dft", "known_error": "In our tests on 74 crystals, none a known magnet or with a U, 83 quadrupole couplings lay typically 10% from the measured ones, but small ones can be far off, and in four salts with nearly degenerate d orbitals Fe's Mössbauer splittings were mostly 1.6 to 3 times too large."}, "notes": ["The gradients are for atoms at rest. Vzz is the tensor's principal value of largest size. A coupling is the size of eQVzz/h, for the isotope's tabulated quadrupole moment Q (Stone, IAEA, INDC(NDS)-0833, 2021).", "Spin–orbit coupling is left out, which can move the gradients at and beside I. In our tests it moved some heavy elements' by next to nothing, and Bi's in Bi₂Se₃ by over half.", "The gradients are those of the magnetic state, whose order, uneven filling of the orbitals or slight distortion can give a site a gradient or an asymmetry that the structure's symmetry forbids. Where it makes a site's atoms differ, the largest is given. An NQR line leaves out the hyperfine field of that order, which would split it.", "The remaining notes are on the crystal's structure and ground state.", "A non-collinear magnetic order, of which none was calculated, may be lower.", "r²SCAN can choose the wrong magnetic order, or give one to a crystal that really has none."], "caution": "The crystal's structure or ground state is in some doubt; see the notes after the results.", "values": {"sites": {"Sr": {"Vzz_1e21_V_per_m2": -4.55, "asymmetry": 0.0, "isotope": "87Sr", "quadrupole_coupling_size_MHz": 33.6, "highest_NQR_line_MHz": 5.6}, "Fe": {"Vzz_1e21_V_per_m2": 2.89, "asymmetry": 0.02}, "I": {"Vzz_1e21_V_per_m2": 0.59, "asymmetry": 0.04, "Vzz_axis": "along c", "isotope": "127I", "quadrupole_coupling_size_MHz": 9.87, "highest_NQR_line_MHz": 2.96}, "O": {"Vzz_1e21_V_per_m2": 13.1, "asymmetry": 0.27, "isotope": "17O", "quadrupole_coupling_size_MHz": 8.12, "highest_NQR_line_MHz": 2.4}}}, "structure": {"cell": {"a": 5.202, "c": 5.35}, "sites": [["Sr", "1a", 0, 0, 0], ["Fe", "1d", "1/3", "2/3", 0.5], ["I", "1f", "2/3", "1/3", 0.5], ["O", "6l", 0.3876, 0.0199, 0.7007]], "relaxed_in": "r²SCAN", "starting_structure": "a calculated one, made by putting other elements into a structure from the Materials Project or the Crystallography Open Database and relaxing it with the learned potential PET-OMat"}, "ground_state": {"method": "r²SCAN", "program": "dft", "energy_above_hull_meV_per_atom": 0, "magnetic_order": "antiferromagnetic"}, "notes_on_the_results": {"notes": ["By Löwdin's projections, I's p orbital along the axis of Vzz holds 0.82 electrons, and the two across it 0.83 each on average. These counts move charge from anions to cations, so they compare only between sites with like neighbours, and to about 0.03 electron. In our tests an imbalance of under 0.2 electron followed the gradient poorly.", "The remaining notes are on the crystal's structure and ground state.", "Without a U, the gap in r²SCAN of a compound with moments on an open d shell can be several times too narrow."]}, "run_times": {"this_property": ["r²SCAN single point with electric field gradients (18 atoms, 192 k-points, spin-polarised): 53 s on 16 vCPUs (Intel Xeon).", "r²SCAN single point (18 atoms, 192 k-points, spin-polarised): 28 s on 16 vCPUs (AMD EPYC).", "Together these used 22 vCPU-minutes."]}}